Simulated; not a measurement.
{"material": "amorphous SiO₂/largely crystalline HfO₂ with an oxide layer of Hg", "family": "dipole layers between amorphous silica and largely crystalline hafnia", "design": {"dopant": "Hg", "codopant": null, "share": 50}, "added_cations_1e14_per_cm2": {"Hg": 7.26}, "method": "Learned potentials made this structure. NEP89 quenched the two films, and PET-MAD relaxed them, and then, with every mass set to 25 u, melted the middle of the stack at 5000 K, held it at 3200 K for 4.5 ps, cooled it to 1400 K in 9 ps and then to 100 K, and relaxed it. r²SCAN at 500 eV (PAW, Γ point, dipole correction) then relaxed it for up to 12 steps, towards 0.12 eV/Å. Atoms tagged 0 stayed where the potentials put them, and those tagged 2 moved as one body. The undoped stacks' and crystalline oxides' values were calculated beforehand in the DFT code, with the same PAW files. A threshold shift is the vacuum step of a blank, which is the same stack with a layer of HfO₂, less this stack's.", "check_against_measurements": "This method missed its check: for six elements, differences between mean shifts were 0.32 V off, where 0.25 was allowed and predicting no change gives 0.44. That supports a large change's direction, and not its size. The other quantities are unchecked. No measured shift was compared for Hg.", "limits": "There is no silicon channel, gate metal or fixed charge, and the layer was put at the interface by hand. The potentials have no explicit long-range electrostatics. PET-MAD's energies favour large dipoles more than r²SCAN's do, so it probably exaggerates differences between layers. The slab's free faces can set its gap. The melt's height is fixed by an assumed volume for each oxide, which the added thickness mostly repeats.", "note": "This is one small glass. Its step scatters from glass to glass by 0.6 to 1.2 V, depending on the layer, so only the mean of many is a prediction. A state's shares are as the DFT code divides it among the atoms, and another division would give other shares.", "zero_of_the_shifts": "The blank only adds HfO₂ to HfO₂, which should shift nothing, yet its vacuum step lies 0.26 ± 0.05 V from that of the stack with no layer, for an unknown cause. So the zero of these shifts is unsure by about that much, and those from the blank were mostly more negative than the measured ones.", "left_out_of_the_mean_because": "the gap was under 0.2 eV", "r2SCAN": {"vacuum_step_hafnia_less_silica_eV": -1.043, "slab_gap_eV": 0.039, "highest_filled_state_shares": {"O": 0.95, "Si": 0.0, "Hf": 0.04, "Hg": 0.01}, "lowest_empty_state_shares": {"O": 0.86, "Si": 0.01, "Hf": 0.03, "Hg": 0.11}, "threshold_shift_V": -0.574, "largest_force_left_eV_per_angstrom": 0.102, "dopants": {"Hg": {"effective_coordination_number": 2.12, "oxygen_bond_angstrom": 2.068, "share_of_its_oxygens_on_Si": 0.33, "share_of_its_oxygens_on_Hf": 0.67}}, "Si_O_Si_bridges": 43, "oxygens_on_one_Si": 10, "O_O_bonds": 0}, "structure_from_the_learned_potentials": {"cell_angstrom": [10.5, 10.5, 29.0], "elements": "O O O O Si O Si O O O O O Si O O Si Si Si O Si Si O O O Si O Si O O Si O O O Si O O O O O Si Si O O Si O O O O O Si Si O O O O O O Si Si O Si O O O Si Si O O Si O O Si O O Hf Hf O O O O O O O O O Hf Hf O Hf O Hf Hf Hf Hf O O Hf O Hf O O O O O O O O Hf Hf O Hf Hf Hf O O O Hf O O O O O O Hf O Hf O O O O O O Hf Hf O O O Hf O O O O Hf Hf O Hg Hg Hg Hg Hg O O Hg O O Hg O O Hg O", "tags": "1011000011011110101110010000111011011111000100010111010000001110010100101121121211222112121112222122121112122222112222212112111112122121111222121111111111111111", "positions_angstrom": [[2.743, 5.646, 10.243], [8.443, 6.073, 7.728], [3.322, 5.305, 16.605], [5.743, 9.951, 11.845], [9.724, 2.888, 8.21], [2.887, 0.908, 7.914], [4.263, 3.494, 6.882], [10.034, 6.24, 5.718], [0.935, 9.344, 9.886], [0.087, 9.508, 15.371], [4.219, 4.968, 6.215], [0.047, 6.434, 10.105], [3.463, 1.806, 9.138], [4.877, 7.243, 10.544], [1.178, 5.184, 12.247], [7.697, 0.242, 5.739], [1.628, 1.508, 11.63], [8.454, 5.959, 6.095], [7.381, 0.744, 13.371], [1.618, 4.012, 13.35], [3.796, 4.209, 15.52], [3.634, 6.554, 8.077], [2.22, 6.694, 5.912], [0.028, 1.527, 11.557], [1.938, 1.7, 6.828], [7.77, 4.581, 5.505], [6.352, 8.117, 5.999], [4.83, 7.526, 5.855], [8.046, 5.68, 10.257], [7.358, 9.98, 12.32], [8.18, 2.638, 11.7], [3.028, 2.708, 6.126], [8.911, 8.816, 8.951], [9.248, 5.734, 9.195], [8.655, 2.882, 7.022], [9.171, 1.887, 9.355], [3.549, 2.69, 16.016], [2.967, 4.522, 14.134], [2.277, 1.95, 10.214], [9.058, 1.516, 10.921], [7.491, 9.409, 8.382], [9.236, 10.458, 5.296], [0.541, 7.594, 7.813], [2.148, 9.214, 10.949], [6.641, 9.567, 5.267], [3.904, 3.24, 8.474], [10.012, 4.357, 8.844], [6.38, 9.749, 9.48], [6.643, 8.289, 7.582], [4.174, 6.164, 9.57], [7.094, 2.291, 12.905], [3.614, 9.438, 10.279], [7.672, 0.173, 7.373], [1.892, 7.72, 11.578], [0.144, 10.117, 7.581], [0.609, 8.67, 5.412], [5.844, 3.1, 6.711], [0.024, 8.908, 8.661], [0.727, 7.261, 6.213], [7.322, 1.73, 5.187], [1.43, 6.212, 11.001], [2.127, 2.621, 12.66], [5.324, 5.057, 9.335], [1.306, 0.767, 5.656], [0.179, 10.134, 5.95], [5.104, 10.136, 10.362], [0.671, 2.4, 7.628], [5.617, 2.464, 12.274], [3.73, 6.478, 6.479], [7.495, 7.1, 5.453], [4.76, 1.153, 9.845], [7.357, 3.101, 6.094], [7.813, 4.794, 16.459], [10.069, 0.114, 17.898], [7.369, 7.241, 23.385], [0.725, 3.858, 19.426], [2.044, 8.605, 19.134], [8.516, 1.991, 23.813], [6.906, 5.566, 18.733], [8.843, 3.742, 22.0], [2.507, 8.002, 16.627], [9.988, 8.979, 20.225], [3.266, 5.487, 23.81], [0.869, 3.738, 21.807], [0.83, 8.99, 23.765], [3.692, 1.896, 17.839], [9.215, 0.36, 19.604], [8.518, 8.989, 23.813], [5.974, 3.892, 19.664], [6.117, 3.743, 21.8], [0.979, 9.356, 17.287], [6.9, 2.934, 16.073], [0.591, 7.264, 19.753], [7.369, 3.741, 23.386], [3.272, 8.994, 23.809], [6.076, 8.992, 23.754], [4.708, 8.993, 22.279], [0.524, 6.059, 15.453], [9.96, 8.991, 22.291], [3.271, 1.991, 23.809], [1.804, 5.718, 19.126], [3.588, 3.741, 21.992], [7.792, 8.6, 12.946], [2.337, 2.839, 18.86], [0.253, 4.394, 17.467], [3.592, 7.242, 22.0], [4.741, 5.188, 20.201], [4.708, 1.993, 22.279], [7.372, 0.24, 23.386], [0.827, 1.992, 23.767], [9.96, 1.992, 22.292], [2.122, 3.74, 23.39], [3.851, 8.947, 18.34], [8.794, 5.872, 14.138], [8.841, 7.244, 21.994], [6.072, 5.492, 23.757], [2.122, 7.241, 23.39], [6.118, 7.24, 21.798], [0.871, 7.244, 21.806], [7.554, 9.513, 19.4], [3.592, 0.244, 21.993], [5.4, 4.584, 15.466], [7.18, 7.55, 15.979], [2.126, 0.24, 23.391], [5.561, 3.175, 17.79], [6.211, 6.042, 16.833], [0.113, 7.535, 17.782], [10.16, 2.127, 20.114], [4.88, 2.055, 20.095], [0.824, 5.495, 23.758], [2.574, 0.119, 17.474], [8.514, 5.494, 23.809], [4.705, 5.49, 22.281], [1.556, 6.07, 17.108], [6.076, 1.994, 23.753], [4.958, 0.184, 18.031], [10.036, 5.506, 20.199], [9.688, 4.552, 15.604], [7.578, 1.585, 19.453], [8.844, 0.241, 22.0], [0.87, 0.24, 21.81], [6.119, 0.24, 21.8], [6.04, 0.341, 19.705], [9.956, 5.494, 22.285], [5.025, 7.536, 17.585], [4.619, 7.455, 12.561], [7.174, 7.472, 19.554], [8.422, 5.788, 12.209], [6.809, 9.532, 16.024], [3.644, 7.695, 14.896], [8.345, 0.071, 11.117], [0.352, 3.608, 14.243], [9.38, 7.872, 14.644], [8.957, 2.608, 16.138], [2.022, 10.454, 12.001], [5.547, 3.809, 10.831], [4.792, 9.123, 20.119], [7.332, 3.258, 14.132], [9.699, 0.866, 15.501], [6.622, 1.0, 16.04]]}, "structure_after_r2SCAN": {"cell_angstrom": [10.5, 10.5, 29.0], "elements": "O O O O Si O Si O O O O O Si O O Si Si Si O Si Si O O O Si O Si O O Si O O O Si O O O O O Si Si O O Si O O O O O Si Si O O O O O O Si Si O Si O O O Si Si O O Si O O Si O O Hf Hf O O O O O O O O O Hf Hf O Hf O Hf Hf Hf Hf O O Hf O Hf O O O O O O O O Hf Hf O Hf Hf Hf O O O Hf O O O O O O Hf O Hf O O O O O O Hf Hf O O O Hf O O O O Hf Hf O Hg Hg Hg Hg Hg O O Hg O O Hg O O Hg O", "tags": "1011000011011110101110010000111011011111000100010111010000001110010100101121121211222112121112222122121112122222112222212112111112122121111222121111111111111111", "positions_angstrom": [[2.696, 5.714, 10.227], [8.443, 6.073, 7.728], [2.899, 5.97, 16.222], [5.781, 10.05, 11.9], [9.724, 2.888, 8.21], [2.887, 0.908, 7.914], [4.263, 3.494, 6.882], [10.034, 6.24, 5.718], [0.965, 9.401, 9.853], [0.024, 10.183, 15.336], [4.219, 4.968, 6.215], [0.005, 6.505, 10.063], [3.468, 1.806, 9.14], [4.851, 7.219, 10.614], [1.09, 5.27, 12.182], [7.697, 0.242, 5.739], [1.618, 1.646, 11.683], [8.454, 5.959, 6.095], [7.257, 0.992, 13.506], [1.69, 4.263, 13.348], [3.751, 4.897, 15.388], [3.634, 6.554, 8.077], [2.22, 6.694, 5.912], [0.021, 1.738, 11.568], [1.938, 1.7, 6.828], [7.77, 4.581, 5.505], [6.352, 8.117, 5.999], [4.83, 7.526, 5.855], [8.045, 5.658, 10.248], [7.334, 10.232, 12.449], [8.163, 2.822, 11.853], [3.028, 2.708, 6.126], [8.912, 8.836, 8.975], [9.242, 5.733, 9.176], [8.655, 2.882, 7.022], [9.105, 1.985, 9.412], [3.678, 3.392, 15.984], [3.132, 4.868, 13.86], [2.354, 2.025, 10.286], [9.025, 1.718, 11.0], [7.491, 9.409, 8.382], [9.236, 10.458, 5.296], [0.541, 7.594, 7.813], [2.121, 9.305, 10.977], [6.641, 9.567, 5.267], [3.904, 3.24, 8.474], [10.012, 4.357, 8.844], [6.413, 9.719, 9.533], [6.643, 8.289, 7.582], [4.135, 6.21, 9.578], [6.92, 2.493, 12.921], [3.641, 9.482, 10.403], [7.672, 0.173, 7.373], [1.836, 7.799, 11.572], [0.144, 10.117, 7.581], [0.609, 8.67, 5.412], [5.844, 3.1, 6.711], [0.024, 8.908, 8.661], [0.727, 7.261, 6.213], [7.322, 1.73, 5.187], [1.382, 6.304, 10.962], [2.033, 2.759, 12.773], [5.313, 5.133, 9.287], [1.306, 0.767, 5.656], [0.179, 10.134, 5.95], [5.145, 10.174, 10.399], [0.671, 2.4, 7.628], [5.547, 2.41, 12.086], [3.73, 6.478, 6.479], [7.495, 7.1, 5.453], [4.791, 1.143, 9.78], [7.357, 3.101, 6.094], [7.766, 5.391, 16.522], [10.014, 0.998, 17.862], [7.318, 8.128, 23.365], [0.68, 4.705, 19.458], [1.995, 9.469, 19.108], [8.465, 2.878, 23.792], [6.839, 6.368, 18.774], [8.792, 4.63, 21.98], [2.435, 8.782, 16.616], [9.926, 9.877, 20.194], [3.215, 6.374, 23.79], [0.818, 4.625, 21.787], [0.778, 9.878, 23.745], [3.616, 2.681, 17.848], [9.156, 1.245, 19.568], [8.467, 9.876, 23.793], [6.004, 4.598, 19.638], [6.066, 4.63, 21.78], [0.9, 10.207, 17.243], [6.741, 3.608, 16.035], [0.538, 8.169, 19.736], [7.318, 4.628, 23.366], [3.221, 9.882, 23.789], [6.025, 9.88, 23.734], [4.657, 9.88, 22.259], [0.204, 6.961, 15.404], [9.909, 9.879, 22.27], [3.22, 2.879, 23.789], [1.755, 6.608, 19.026], [3.537, 4.628, 21.972], [7.862, 8.895, 13.125], [2.26, 3.702, 18.809], [0.149, 5.205, 17.462], [3.541, 8.129, 21.98], [4.727, 5.979, 20.138], [4.657, 2.88, 22.259], [7.32, 1.127, 23.366], [0.776, 2.88, 23.747], [9.908, 2.879, 22.272], [2.07, 4.627, 23.37], [3.797, 9.738, 18.295], [8.602, 6.128, 14.12], [8.79, 8.131, 21.974], [6.02, 6.379, 23.737], [2.07, 8.128, 23.37], [6.067, 8.127, 21.778], [0.819, 8.131, 21.786], [7.498, 10.395, 19.312], [3.54, 1.131, 21.973], [5.301, 5.454, 15.51], [7.333, 8.271, 16.079], [2.075, 1.128, 23.371], [5.52, 3.946, 17.79], [6.25, 6.828, 16.841], [0.023, 8.402, 17.774], [10.103, 3.014, 20.077], [4.785, 2.903, 20.068], [0.773, 6.383, 23.738], [2.502, 0.944, 17.433], [8.463, 6.381, 23.789], [4.654, 6.378, 22.261], [1.4, 6.921, 17.073], [6.024, 2.881, 23.733], [4.871, 0.984, 18.039], [10.014, 6.388, 20.174], [9.676, 5.114, 15.66], [7.475, 2.514, 19.516], [8.793, 1.128, 21.98], [0.819, 1.127, 21.79], [6.068, 1.128, 21.78], [5.97, 1.179, 19.693], [9.904, 6.382, 22.265], [4.974, 8.266, 17.518], [4.502, 7.607, 12.622], [7.092, 8.339, 19.588], [8.371, 5.848, 12.19], [6.975, 10.245, 16.224], [3.565, 8.33, 14.882], [8.32, 0.28, 11.257], [0.578, 4.18, 14.505], [9.345, 8.301, 14.506], [8.814, 3.261, 15.819], [1.943, 10.561, 12.015], [5.518, 3.828, 10.722], [4.753, 9.938, 20.085], [6.797, 3.625, 14.028], [9.624, 1.5, 15.345], [6.684, 1.687, 16.259]]}, "run_times": ["melt and quench of 2 cells with the learned potential PET-MAD, 64 runs (160 atoms): 2,447 to 7,797 s each on 4 vCPUs (AMD EPYC, Intel Xeon).", "r²SCAN relaxation, 121 runs (160 atoms): 114 to 1,939 s each on 16 vCPUs (AMD EPYC, Intel Xeon).", "HSE06 single point, 3 runs (160 atoms): 553 to 1,151 s each on 16 vCPUs (AMD EPYC, Intel Xeon)."]}